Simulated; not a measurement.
{"formula": "Zn3AsBr3", "space_group": "Pm", "property": "electric field gradients and quadrupole couplings", "method": {"name": "r²SCAN+rVV10", "program": "dft", "known_error": "In our tests on 74 crystals, 83 quadrupole couplings of various elements lay typically 10% from the measured ones, and within 25% four times in five, though small ones can be far off."}, "notes": ["The gradients are for atoms at rest. Vzz is the tensor's principal value of largest size. A coupling is the size of eQVzz/h, for the isotope's tabulated quadrupole moment Q (Stone, IAEA, INDC(NDS)-0833, 2021). A site's number counts its element's sites in the structure's order.", "The remaining notes are on the crystal's structure and ground state.", "The gap in r²SCAN+rVV10 is typically 20 to 30% too narrow, by our tests."], "structure": {"cell": {"a": 6.62, "b": 4.078, "c": 6.912, "beta": 89.69}, "sites": [["Zn", "1a", 0, 0, 0], ["Zn", "1a", 0.495, 0, 0.7299], ["Zn", "1b", 0.0364, 0.5, 0.5564], ["As", "1a", 0.1425, 0, 0.6887], ["Br", "1a", 0.637, 0, 0.0534], ["Br", "1b", 0.1207, 0.5, 0.1933], ["Br", "1b", 0.6453, 0.5, 0.5515]], "relaxed_in": "r²SCAN+rVV10", "starting_structure": "a calculated one, made by putting other elements into a structure from the Materials Project or the Crystallography Open Database and relaxing it with the learned potential PET-OMat"}, "values": {"sites": {"Zn1": {"Vzz_1e21_V_per_m2": -7.66, "asymmetry": 0.2, "isotope": "67Zn", "quadrupole_coupling_size_MHz": 22.6, "highest_NQR_line_MHz": 6.73}, "Zn2": {"Vzz_1e21_V_per_m2": -7.43, "asymmetry": 0.26, "isotope": "67Zn", "quadrupole_coupling_size_MHz": 21.9, "highest_NQR_line_MHz": 6.49}, "Zn3": {"Vzz_1e21_V_per_m2": -11.2, "asymmetry": 0.4, "isotope": "67Zn", "quadrupole_coupling_size_MHz": 33.1, "highest_NQR_line_MHz": 9.64}, "As": {"Vzz_1e21_V_per_m2": -4.28, "asymmetry": 0.64, "isotope": "75As", "quadrupole_coupling_size_MHz": 32.2, "highest_NQR_line_MHz": 17.2}, "Br1": {"Vzz_1e21_V_per_m2": -25.6, "asymmetry": 0.6, "Vzz_axis": "along b", "isotope": "79Br", "quadrupole_coupling_size_MHz": 191, "highest_NQR_line_MHz": 101}, "Br2": {"Vzz_1e21_V_per_m2": -19.4, "asymmetry": 0.14, "Vzz_axis": "at 72° to its shortest bond (to Zn)", "isotope": "79Br", "quadrupole_coupling_size_MHz": 145, "highest_NQR_line_MHz": 72.6}, "Br3": {"Vzz_1e21_V_per_m2": -18.1, "asymmetry": 0.2, "Vzz_axis": "at 74° to its shortest bond (to Zn)", "isotope": "79Br", "quadrupole_coupling_size_MHz": 135, "highest_NQR_line_MHz": 68.0}}}, "ground_state": {"method": "r²SCAN+rVV10", "program": "dft", "energy_above_hull_meV_per_atom": 0, "magnetic_order": "none"}, "notes_on_the_results": {"notes": ["By Löwdin's projections, Br1's p orbital along the axis of Vzz holds 1.98 electrons, and the two across it 1.81 each on average; Br2's p orbital along the axis of Vzz holds 1.95 electrons, and the two across it 1.84 each on average; Br3's p orbital along the axis of Vzz holds 1.94 electrons, and the two across it 1.84 each on average. These counts move charge from anions to cations, so they compare only between sites with like neighbours, and to about 0.03 electron. In our tests an imbalance of under 0.2 electron followed the gradient poorly."]}, "run_times": {"this_property": ["r²SCAN+rVV10 single point with electric field gradients (7 atoms, 192 k-points): 53 s on 4 vCPUs (Intel Xeon).", "r²SCAN+rVV10 single point (7 atoms, 192 k-points): 64 s on 4 vCPUs (Intel Xeon).", "Together these used 7.8 vCPU-minutes."]}}